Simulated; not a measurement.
{"formula": "Hf7Sb2As2", "space_group": "Imm2", "property": "Bader charges", "method": {"name": "r²SCAN, with Bader's analysis of the density", "program": "our DFT code", "known_error": "In our tests on over 100 crystals, our DFT code's and VASP's mean charges of an element differed by 0.01 e in the median, and by about 0.3 e at most, in perchlorates, where our DFT code's match a calculation with all the electrons."}, "notes": ["Sites are numbered by element in the order of the structure's list, and are given only where an element's atoms differ by 0.05 e or more.", "A Bader charge is not an oxidation state: in a salt it's usually smaller, and in an alloy it also counts how the atoms share the space.", "Our own script averages the atoms' charges, and gives any maximum of the density on a bond between two like atoms of a non-metal or metalloid to those atoms.", "Electrons between the atoms, as in an electride, count as an atom's unless the density has a maximum there.", "The values leave out spin–orbit coupling."], "structure": {"cell": {"a": 3.655, "b": 14.762, "c": 8.522}, "sites": [["Hf", "2a", 0, 0, 0], ["Hf", "4d", 0, 0.1242, 0.411], ["Hf", "4d", 0, 0.3241, 0.6203], ["Hf", "4d", 0, 0.3446, 0.2295], ["Sb", "2a", 0, 0, 0.6677], ["Sb", "2b", 0, 0.5, 0.7683], ["As", "4d", 0, 0.2421, 0.92]], "relaxed_in": "r²SCAN", "starting_structure": "a calculated one from the Alexandria database"}, "values": {"mean_charges_e": {"Hf": 1.0, "Sb": -1.62, "As": -1.89}, "charges_of_unlike_sites_e": {"Hf1": 1.02, "Hf2": 1.11, "Hf3": 0.78, "Hf4": 1.1, "Sb1": -1.53, "Sb2": -1.7}, "mean_basin_volumes_Å3": {"Hf": 17.9, "Sb": 28.9, "As": 23.4}}, "ground_state": {"method": "r²SCAN", "program": "our DFT code", "energy_above_hull_meV_per_atom": 67, "magnetic_order": "none"}, "run_times": {"this_property": ["Our DFT code, r²SCAN single point with Bader charges (11 atoms, 480 k-points): 82 s on 16 vCPUs (Intel Xeon)."]}}